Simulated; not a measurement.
{"formula": "BaFeSi4O10", "space_group": "P4/nmm", "property": "effective masses", "method": {"name": "r²SCAN+U without spin–orbit coupling or phonons, as the bare bands' conductivity masses, averaged over each edge's carriers at 300 K", "program": "The DFT code and BoltzTraP2 26.3.1"}, "notes": ["A carrier's mass is the harmonic mean over directions.", "The distance to the next band is the least at one k-point, among the states within 0.1 eV of the edge.", "A density-of-states mass is that of one band with both spins which would hold as many carriers.", "The moments are held in their order, which a real crystal may have lost at 300 K. Another order, even of nearly the same energy, can halve or double a heavy mass.", "Values are capped at 50 mₑ. A heavier mass is only rough, and the interpolation's noise can make it far too light.", "These masses can depend strongly on the U, and with the same U two codes differed by a quarter in one of our tests. Real carriers in such a crystal may hop as small polarons, which are left out.", "The remaining notes are on the crystal's structure and ground state.", "In our tests on oxides, the gap in r²SCAN with a U missed measured ones by 0.5 eV on average, and was about as often too wide as too narrow.", "r²SCAN+U can choose the wrong magnetic order, or give one to a crystal that really has none."], "caution": "Some of these results are doubtful; see the notes after them.", "structure": {"origin_choice": 2, "cell": {"a": 7.619, "c": 7.926}, "sites": [["Ba", "2a", 0.75, 0.25, 0], ["Fe", "2c", 0.25, 0.25, 0.1771], ["Si", "8j", 0.0422, 0.0422, 0.695], ["O", "4e", 0, 0, 0.5], ["O", "8i", 0.25, 0.0032, 0.7286], ["O", "8j", 0.0659, 0.0659, 0.1702]], "relaxed_in": "r²SCAN+U (U = 2.5 eV on Fe)", "starting_structure": "a calculated one from the Open Quantum Materials Database"}, "values": {"electron_mass_mₑ": 0.54, "electron_masses_by_direction_mₑ": {"in the ab plane": 0.51, "along c": 0.59}, "electron_density_of_states_mass_mₑ": 0.33, "effective_density_of_conduction_states_at_300_K_per_cm3": 4.8e+18, "conduction_bottom_at": "Γ", "distance_to_the_next_conduction_band_of_its_spin_eV": 1.53, "distance_to_the_conduction_bottom_of_the_other_spin_eV": 0.25, "hole_mass_mₑ": 45, "hole_masses_by_direction_mₑ": {"in the ab plane": 32, "along c": "over 50"}, "hole_density_of_states_mass_mₑ": 11, "effective_density_of_valence_states_at_300_K_per_cm3": 9.7e+20, "valence_top_at": "Z", "distance_to_the_next_valence_band_of_its_spin_eV": 0.0, "distance_to_the_valence_top_of_the_other_spin_eV": 0.22}, "ground_state": {"method": "r²SCAN+U", "program": "dft", "energy_above_hull_meV_per_atom": 10, "magnetic_order": "ferromagnetic", "kind_of_order_is_decided_in_this_method": false}, "notes_on_the_results": {"notes": ["Holes, whose edge lies at Z: 32.4 mₑ in the ab plane and 220 along c, with a harmonic mean of 45.3. Their density-of-states mass, that of one band with both spins which would hold as many carriers as all their valleys do, is 11.4 mₑ. At the edge's own wavevector, the next band of its spin lies 0.08 eV lower. Among the states within 0.1 eV of the edge, that vertical distance falls to zero. The other spin's edge lies about 0.22 eV lower.", "The remaining notes are on the crystal's structure and ground state.", "The crystal lies 10 meV per atom above another structure of this formula, a measured one (COD 9000418) in space group P4/ncc.", "The magnetic order is undecided, since the lowest states are too close to rank with confidence.", "The gap depends on the order: in r²SCAN+U and on the same k-points, another state, with opposed spins and no net moment, has a gap that is 0.16 eV wider."], "on_the_method": {"known_error": "We have no test on magnets or on bands as narrow as its holes', whose masses depend strongly on the functional and the U, and whose real carriers often hop as small polarons."}}, "run_times": {"this_property": ["r²SCAN+U single point with band energies, 6 runs (32 atoms, 5×5×5 k-mesh, spin-polarised): from 23 s (bands at 3 k-points) to 1.7 min (bands at 320 k-points) on 16 vCPUs (AMD EPYC), summing to 5.5 min.", "BoltzTraP2, band interpolation and Boltzmann transport (32 atoms, 8 bands, 114 irreducible k-points): 6 s on 4 vCPUs (AMD EPYC).", "Together these used 88 vCPU-minutes."]}}